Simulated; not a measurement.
{"step": "CH3CH2OH* + Cl* → CH3CH2O* + HCl*", "face": "Co(0001)", "about": "Part of a network of reactions for the thermal atomic layer deposition of Co on itself. The slab was cut from the crystal at rev-vdW-DF2's lattice (a = 2.478, c = 4.003 Å), and is 6.0 Å thick, with its lowest 50% of atoms held. It's a magnet in rev-vdW-DF2, with up to 1.7 μB on an atom, and the learned potentials that proposed its structures take no spin. In rev-vdW-DF2's tests of this slab with Cl, CO and an adatom, a finer k-mesh than the energies' moved an energy of adsorption by up to 0.02 eV (1.2%), a wider cell (where the site was the same) by 0.01 eV (0.7%), and more held layers by 0.02 eV (0.9%), where the percentages are of those energies' mean size. r²SCAN+rVV10 makes the clean slab a stronger magnet than rev-vdW-DF2 does (1.80 μB an atom against 1.67), and can stand apart on it: counted from CH₄ and H₂, it puts a C atom 0.67 eV higher, against at most 0.13 on the pure metals without spin.", "method": "Plane-wave PAW DFT in our DFT code. rev-vdW-DF2 made the structures and vibrations, from starts that learned potentials proposed, and r²SCAN+rVV10, optB88-vdW and RPBE are single points on those structures. optB88-vdW is close kin to rev-vdW-DF2, so their agreement shows little, and RPBE has no dispersion, so it binds large fragments too weakly. A star marks what is adsorbed. Each fragment is alone in its cell on a clean face, where a film that grows is crowded and rough. Energies are electronic, with no zero-point energy unless they say so. The slab is Co64, with its lowest 32 atoms held, in a cell of 0.85 nm² by 22.5 Å, with a dipole correction. Its k-mesh is 2×2 shifted for structures and 3×3 shifted for energies, which are extrapolated from a Gaussian smearing of 0.2 eV. Each energy had a search for lower electronic states. rev-vdW-DF2's also tested for a magnet, and the other methods have spin only where it found one. Wavenumbers are with the slab held still, so by the reduced mass the stretch of a bond to one of its atoms is too low, by up to about half where that atom is much the lighter. Reactants and products are each at their lowest found, and apart, from runs that aren't among those timed here. Atoms count as bonded within 1.22 times the sum of their covalent radii plus 0.1 Å, and hollows of different stacking aren't told apart.", "search": "The learned potential PET-MAD began 36 scans and 80 guesses with the bonds half made, and refined the lowest, which it also tried at 24 other places. Another learned potential climbed from 32 copies of the lowest tops. DFT tried 3 of the lowest paths, and a lower one may exist. Moves between sites and conformers are taken to be faster than the step. One calculator jumped between all these structures, which is the likely cause of any warning on its trajectory's energy.", "known_errors": ["Against 15 barriers of small molecules on Ru, Rh, Ir and NiAl, derived from measurements (three are those of functionals that match molecular beams, one of them RPBE), the mean absolute error was 0.41 eV (46% of the mean size) in rev-vdW-DF2, 0.50 (55%) in r²SCAN+rVV10, 0.35 (39%) in optB88-vdW and 0.16 (18%) in RPBE. On average rev-vdW-DF2 put the 7 from the gas 0.56 eV (77%) too low, the 5 splittings on the surface 0.29 eV (31%) too low and the 3 recombinations 0.28 eV (22%) too high. In rev-vdW-DF2, 29 differences between them of over 0.2 eV (0.87 on average) were 58% off, and 86% had the right sign. So rev-vdW-DF2 missed our pass mark (0.2 eV and 25%, with differences under 50% off and 85% right in sign). RPBE met it. Trends between faces are barely tested. No measured case had a halogen, a precursor or a large ligand, or was on Mo or a silicide.", "A random 162 steps were searched again on PET-MAD alone, about three times as hard and from another seed. In rev-vdW-DF2 its top was over 0.1 eV lower (about 14% of a typical barrier) in 24, and that much higher in 11. Only 10 of the lower ones were converged saddles that lead to the products, and those were at most 0.5 eV lower.", "As a test of the program alone, VASP made r²SCAN+rVV10 single points on the same structures for 1099 steps of smaller fragments without spin. Its barriers differed from our DFT code's by a mean 0.004 eV (0.6% of their mean size), and by at most 0.03."], "outcome": "The top is a saddle that was converged on DFT's forces, with a negative curvature along its mode. DFT relaxations from its two sides gave the structures before and after it. Those could stop at 0.05 eV/Å, so either may be a shelf and no true minimum.", "top_above_the_reactants_eV": {"rev-vdW-DF2": 1.13, "r²SCAN+rVV10": 1.13, "optB88-vdW": 1.08, "RPBE": 1.21, "range": "0.13 eV, 11% of their mean size (0.05 eV without RPBE)"}, "reaction_energy_eV": {"rev-vdW-DF2": 0.98, "r²SCAN+rVV10": 1.01, "optB88-vdW": 0.95, "RPBE": 1.01, "range": "0.06 eV, 6% of their mean size (0.06 eV without RPBE)", "signs": "agree"}, "rates": {"about": "By transition-state theory, at kT/h over the highest in free energy of the top and the two sides, with no tunnelling, diffusion or count of equivalent paths. Where two fragments meet, a constant is per site, and is to be multiplied by both coverages. The adsorbate's atoms vibrate harmonically on a rigid slab, with imaginary modes and those under 50 cm⁻¹ raised to that, which understates the entropy of what is loosely bound.", "°C": [200, 300, 400], "forward": {"rev-vdW-DF2_zero_point_change_to_the_top_eV": -0.13, "rev-vdW-DF2_prefactor_over_the_top_at_300_°C_per_s": "4.8e+12", "log10_rate_constant_per_s": {"rev-vdW-DF2": [2.0, 3.9, 5.2], "r²SCAN+rVV10": [2.0, 3.9, 5.2], "optB88-vdW": [2.5, 4.3, 5.6], "RPBE": [1.1, 3.1, 4.6], "range": [1.4, 1.2, 1.0], "range_without_RPBE": [0.5, 0.4, 0.4]}}, "backward": {"rev-vdW-DF2_zero_point_change_to_the_top_eV": -0.01, "rev-vdW-DF2_prefactor_over_the_top_at_300_°C_per_s": "5.3e+11", "log10_rate_constant_per_s": {"rev-vdW-DF2": [10.3, 10.6, 10.7], "r²SCAN+rVV10": [10.6, 10.8, 10.9], "optB88-vdW": [10.4, 10.7, 10.8], "RPBE": [9.6, 10.0, 10.2], "range": [1.0, 0.8, 0.7], "range_without_RPBE": [0.3, 0.2, 0.2]}}}, "in_rev-vdW-DF2": {"apart": {"CH3CH2OH*": "O to 1 Co", "Cl*": "Cl to 3 Co", "CH3CH2O*": "O to 3 Co", "HCl*": "Cl to 1 Co"}, "along_the_path": {"before": {"eV_against_the_top_on_the_structures_mesh": -1.17, "parting_O8–H9_Å": 0.98, "forming_H9–Cl10_Å": 2.67, "bonded": "O to 1 Co; Cl to 3 Co"}, "top": {"eV_against_the_top_on_the_structures_mesh": 0.0, "parting_O8–H9_Å": 1.89, "forming_H9–Cl10_Å": 1.33, "bonded": "O to 3 Co"}, "after": {"eV_against_the_top_on_the_structures_mesh": -0.25, "parting_O8–H9_Å": 3.9, "forming_H9–Cl10_Å": 1.34, "bonded": "O to 3 Co"}}, "at_the_top": {"bonds_to_the_slab_Å": {"O8–Co(s)": [2.03, 2.05, 2.07]}, "own_bonds_Å": {"C1–C5": 1.51, "C5–O8": 1.46, "H9–Cl10": 1.33}, "bader_charge_e": -0.6, "bader_charges_e": {"C1": 0.02, "C5": 0.43, "O8": -1.09, "Cl10": -0.35}, "work_function_eV": {"clean": 5.21, "with_it": 4.47}, "d_band_centre_of_the_bonded_atoms_when_clean_eV": -1.39, "moment_of_the_cell_μB": {"clean": 106.89, "with_it": 106.99}, "largest_move_of_a_slab_atom_Å": 0.09, "wavenumbers_cm-1": "80i 38 59 66 74 148 167 193 227 264 319 468 495 783 828 975 1071 1123 1245 1328 1357 1424 1431 1457 2349 2922 2927 2959 2995 3012", "structure_Å": "C1 0.00 0.00 3.39; H2 0.42 -0.82 2.78; H3 -1.09 -0.11 3.43; H4 0.39 -0.11 4.42; C5 0.40 1.35 2.83; H6 0.01 2.17 3.45; H7 1.49 1.46 2.77; O8 -0.14 1.52 1.48; H9 -1.75 2.20 2.19; Cl10 -2.75 2.83 2.80; Co(s) -1.42 0.74 0.06; Co(s) 1.10 0.76 0.04; Co(s) -0.14 2.97 0.07"}}, "run_times": ["a search for a fragment's poses with the learned potential PET-MAD (73 atoms): 787 s on 16 vCPUs (Intel Xeon).", "a search for a step's saddles with the learned potential PET-MAD (74 atoms): 5,055 s on 16 vCPUs (Intel Xeon).", "rev-vdW-DF2 search for a saddle and its ends in our DFT code, with the learned potential PET-MAD choosing the steps, 2 runs (74 atoms): 745 to 2,004 s each on 16 vCPUs (AMD EPYC).", "rev-vdW-DF2 relaxation of a slab in our DFT code (64 atoms): 82 s on 16 vCPUs (Intel Xeon).", "rev-vdW-DF2 single point on a slab in our DFT code, with a search for lower electronic states, 3 runs (64 to 74 atoms): 138 to 530 s each on 16 vCPUs (Intel Xeon).", "r²SCAN+rVV10 single point on a slab in our DFT code, with a search for lower electronic states, 2 runs (64 to 74 atoms): 241 to 541 s each on 16 vCPUs (AMD EPYC, Intel Xeon).", "optB88-vdW single point on a slab in our DFT code, with a search for lower electronic states, 2 runs (64 to 74 atoms): 246 to 277 s each on 16 vCPUs (Intel Xeon).", "RPBE single point on a slab in our DFT code, with a search for lower electronic states, 2 runs (64 to 74 atoms): 124 to 149 s each on 16 vCPUs (AMD EPYC).", "searches for saddles and their ends with a learned potential, and not DFT (74 atoms): 55 s on one shared H100.", "rev-vdW-DF2 force constants of an adsorbate by finite differences in our DFT code, 2 runs (74 atoms): 1,213 to 1,253 s each on 16 vCPUs (Intel Xeon)."]}